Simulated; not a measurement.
{"material": "amorphous In₇₈Al₁₃Si₉ oxide", "nominal_atomic_percent": {"Al": 5.11, "In": 30.65, "O": 60.71, "Si": 3.54}, "how_its_cells_were_made": "The learned potential PET-MAD-S 1.6 cooled 6 melts of about 100 atoms (starting temperature 3100 to 3500 K) at 69 to 77 K/ps, with its pressure corrected to DFT's, to 45% of their starting temperature, and then to 300 K in a few ps. VASP, in r²SCAN+rVV10 without spin, then relaxed each glass's atoms and volume at 0 K. Springs kept the hot anions from pairing. So fast a quench leaves more disorder than a real glass has, and the composition may really crystallise or unmix.", "cell": "Number 6 of 6. One cell's values scatter about the glass's.", "atoms_in_the_cell": {"Al": 5, "In": 31, "O": 60, "Si": 3}, "structure": {"method": "A learned potential's quench, last relaxed in r²SCAN+rVV10 by our DFT code.", "cubic_cell_side_angstrom": 10.91, "positions_angstrom": {"Al": [[2.08, 9.75, 2.14], [4.21, 4.81, 6.73], [9.25, 3.84, 2.75], [5.7, 6.22, 9.6], [8.64, 2.45, 0.1]], "In": [[6.9, 1.34, 2.73], [5.81, 1.15, 5.78], [3.05, 10.74, 7.68], [0.72, 0.52, 10.59], [9.11, 6.63, 6.83], [2.37, 2.01, 5.28], [2.81, 7.01, 2.49], [8.92, 10.69, 7.77], [8.1, 9.63, 4.64], [4.95, 3.11, 10.52], [6.51, 0.11, 10.39], [1.47, 3.48, 0.91], [0.95, 4.96, 6.89], [7.2, 3.97, 5.41], [4.51, 4.06, 3.83], [8.36, 7.95, 9.96], [6.17, 8.79, 1.64], [8.07, 3.14, 8.2], [0.58, 8.83, 8.57], [0.76, 5.07, 3.94], [6.12, 6.97, 4.33], [9.99, 1.67, 5.18], [4.22, 9.68, 4.27], [3.55, 8.74, 10.21], [0.55, 9.58, 4.95], [2.74, 5.6, 9.73], [9.72, 7.4, 2.27], [3.22, 7.69, 6.97], [9.53, 10.52, 1.87], [7.2, 5.42, 1.25], [6.33, 8.69, 7.34]], "O": [[9.37, 3.62, 9.9], [9.78, 1.25, 0.52], [10.81, 6.25, 5.6], [0.06, 3.63, 2.43], [4.37, 9.15, 8.19], [3.39, 2.31, 3.34], [2.06, 7.36, 8.8], [4.68, 7.98, 2.97], [9.26, 1.78, 7.17], [9.37, 8.73, 0.72], [4.27, 6.83, 10.49], [4.85, 8.21, 5.71], [3.32, 4.23, 0.29], [1.93, 1.57, 7.43], [2.2, 8.96, 3.77], [2.42, 1.62, 0.98], [6.85, 7.11, 8.59], [7.47, 8.14, 3.13], [3.85, 2.0, 9.12], [0.71, 6.65, 2.62], [3.86, 0.32, 5.78], [8.73, 0.67, 3.63], [5.96, 5.3, 2.92], [10.46, 10.51, 9.14], [2.8, 5.84, 6.23], [9.14, 6.06, 10.65], [7.07, 10.51, 6.51], [4.62, 5.45, 8.32], [10.46, 5.47, 8.34], [3.88, 3.32, 5.83], [0.87, 0.74, 4.64], [6.3, 4.68, 10.39], [9.74, 10.2, 5.94], [7.48, 9.79, 9.08], [1.18, 2.42, 9.82], [2.35, 4.08, 8.22], [7.62, 7.76, 5.8], [6.43, 2.69, 6.99], [3.54, 10.75, 2.46], [6.74, 7.25, 0.33], [8.03, 3.12, 1.63], [6.07, 10.67, 4.01], [2.8, 5.11, 3.25], [5.52, 5.3, 5.53], [0.8, 3.49, 5.38], [8.19, 4.81, 6.99], [7.2, 2.03, 9.99], [8.83, 5.54, 2.59], [5.09, 1.81, 1.35], [5.05, 9.84, 0.2], [1.72, 9.22, 6.74], [0.69, 10.52, 1.56], [0.73, 5.08, 10.64], [9.98, 9.07, 3.52], [8.96, 3.38, 4.4], [2.16, 10.18, 9.53], [7.37, 10.71, 1.36], [2.45, 8.44, 1.05], [9.57, 8.14, 8.17], [6.13, 2.6, 4.18]], "Si": [[10.18, 5.09, 9.9], [3.62, 1.4, 2.02], [2.34, 2.51, 8.7]]}}, "density": {"method": "The volume that VASP's r²SCAN+rVV10 gave after the learned potential's quench.", "known_error": "It was 4% from the measured density (root mean square) in 45 oxide glasses and dense films.", "g_per_cm3": 6.06}, "thermal_conductivity": {"method": "Calculated by the harmonic theory of Allen and Feldman, in r²SCAN+rVV10 without spin, by our plane-wave PAW DFT code. That relaxed the cell's atoms again at its volume, to 0.003 eV/Å, and found its force constants by perturbation theory, at 500 eV and Γ. They were interpolated to 4×4×4 wavevectors, with the long-ranged forces of the Born charges. A mode's diffusivity sums its couplings to the others by the heat flux, and we gave that sum's delta function a Gaussian's standard deviation of 1.1 meV, which is four spacings of the lower half of the modes. The modes have Bose–Einstein statistics, and the structure is frozen at every temperature. Anharmonicity, the long free paths of sound waves, any electrons' heat and a film's interfaces are left out.", "known_error": "It usually reads low, and it failed its check on films. For about 55 bulk oxide glasses at room temperature, it gave a median 0.8 of the measured value, and 0.65 to 1.1 for eight in ten. About a quarter of those were measured as diffusivities, which we multiplied by our own heat capacities. For 19 oxide and nitride films the median was 0.8 too, but that range was 0.5 to 1.6, and it predicted the changes between one laboratory's films no better than assuming none. In–Zn and In–Ga–Zn oxides read 0.45 to 0.75, and no oxide of Hf or Zr could be checked. Other temperatures are nearly unchecked, and the cold values can be much lower still, as Si₃N₄'s was at 100 K.", "at_300_k_w_per_m_k": 0.73, "along_x_y_and_z_at_300_k_w_per_m_k": [0.699, 0.751, 0.74], "by_temperature_w_per_m_k": {"100 K": 0.416, "150 K": 0.543, "200 K": 0.63, "250 K": 0.689, "300 K": 0.73, "400 K": 0.78, "500 K": 0.807, "600 K": 0.823}}, "dielectric_response": {"method": "Perturbation theory in r²SCAN+rVV10 by our DFT code, on a shifted 2×2×2 mesh, with the ions' part from the harmonic modes at Γ. One soft mode can dominate that part in a cell.", "known_error": "These weren't themselves checked against measurements. In 356 oxide cells both constants were a median 2% above those of a method in VASP, whose static constant erred by about 25% against measured oxides. That one was 1.6 to 1.8 times too high for five of nine films with much La or Zr, and only 0.4 to 0.6 of the four highest measured constants, those of Nb₂O₅, SrTa₂O₆, LaLuO₃ and a bismuth borate.", "electronic_dielectric_constant": 3.98, "static_dielectric_constant": 14.3, "mean_born_charges_e": {"Al": 2.76, "In": 3.21, "O": -2.05, "Si": 3.3}}, "run_times": ["r²SCAN+rVV10 relaxation, perturbation theory with a field and Allen–Feldman sums in our DFT code (99 atoms): 557 s on 16 vCPUs (AMD EPYC)."]}